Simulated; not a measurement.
{"formula": "BaPtGaAl2", "space_group": "I4mm", "property": "optical response and colour of a metal", "method": {"name": "r²SCAN", "program": "dft", "known_error": "In our tests on 21 metals, its reflectance near 633 nm missed the measured one by 4 percentage points in the median, but by 19 to 28 in copper, TiN and AuAl₂, and in an earlier test by 38 in VN."}, "notes": ["The spectrum is that of independent particles, without local fields or spin–orbit coupling. The free electrons' damping isn't calculated, but taken as 0.1 eV. The transitions between bands are smeared by 0.1 eV, and their lifetimes, which would smooth peaks and dips, are left out.", "A reflectance is a flat surface's at normal incidence, and the colour is that of its mirror reflection in daylight. They and ε are means over polarisations. The film is free-standing and has that mean ε, and the sunlight is AM1.5G. The sphere is far smaller than the wavelength, and a value for a range is a mean over photon energy.", "The lowest plasmon is taken as the first energy at which ε₁ rises through zero with an ε₂ under 2, or under 5 if that zero is sharp. The strongest peak of energy loss can lie far higher. Over 8 eV ε₁ often grazes zero, so the plasmon can be many eV wide, and another zero could have counted. Its energy hasn't been tested against measurement."], "structure": {"cell": {"a": 4.41, "c": 11.188}, "sites": [["Ba", "2a", 0, 0, 0], ["Pt", "2a", 0, 0, 0.3631], ["Ga", "2a", 0, 0, 0.6069], ["Al", "4b", 0, 0.5, 0.2499]], "relaxed_in": "r²SCAN", "starting_structure": "a calculated one from the Open Quantum Materials Database"}, "values": {"unscreened_plasma_energy_of_free_electrons_eV": 4.77, "least_unscreened_plasma_energy_over_polarisations_eV": 4.43, "polarisation_of_plasmon_and_onset": "across c", "lowest_plasmon_eV": 12.21, "interband_onset_eV": null, "reflectance_percent": {"450 nm": 53, "550 nm": 59, "633 nm": 62, "650 nm": 63}, "permittivity_at_633_nm": {"ε1": -7.7, "ε2": 19}, "interband_ε2": {"0.5 eV": 28, "0.75 eV": 27, "1 eV": 43, "1.25 eV": 42, "1.5 eV": 25, "2 eV": 18, "3 eV": 9.9, "5 eV": 6.1}, "plasmonic_quality_−ε1/ε2_at_633_nm": 0.41, "colour_CIELAB": {"L*": 81, "a*": 2, "b*": 5, "C*": 5}, "sunlight_absorbed_by_an_opaque_piece_percent": 37, "daylight_through_a_10_nm_film_percent": 28, "width_of_hyperbolic_range_eV": 0.0, "absorption_of_a_small_sphere_in_water_um2_per_um3": {"400 to 700 nm": 20, "700 to 1350 nm": 4.4}, "mean_interband_ε2_from_800_to_2500_nm": 34}, "ground_state": {"method": "r²SCAN", "program": "dft", "energy_above_hull_meV_per_atom": 73, "magnetic_order": "none"}, "notes_on_the_results": {"notes": ["The free electrons' plasma energy is 4.77 eV (4.9 across c and 4.4 along c). The plasmon is given for light polarised across c, where the crystal conducts best. That polarisation's ε₁ first rises through zero at 0.85 eV, but with an ε₂ of 35 that is too damped to count as a plasmon. The lowest zero that is sharp, or has little loss, is the plasmon at 12.21 eV.", "Up to 8 eV, the mean ε₂ of the transitions between bands has a local peak of 44 at 1.1 eV. For light polarised across c, the ε₂ of the transitions between bands is already over 1 at 0.3 eV, the lowest energy that is looked at, so no onset is given. A clear window, in which it stays under 1 just above the plasmon, is looked for only where the plasmon lies under 5 eV.", "The absorption of a small sphere of it in water has no strong, clear peak between 0.5 and 5 eV, but rises to 82 μm² per μm³ by 5 eV. The sphere's plasmon needs ε₁ near −3.5 and a small ε₂.", "From 4.10 eV to 4.28 eV, ε₁ is negative for one polarisation and positive for another, and that is the widest of several such stretches. But to count as hyperbolic it has to be larger in size than ε₂ in both, and no such range is 0.05 eV wide. Within that stretch it comes nearest at 4.20 eV, where ε is −1.4 + 6.8i across c and 0.30 + 8.0i along c."]}, "run_times": {"this_property": ["r²SCAN single point with independent-particle optics (5 atoms, 576 k-points, 67 bands, k·p interpolation between the k-points): 44 s on 4 vCPUs (AMD EPYC)."]}}